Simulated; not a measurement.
{"formula": "ZnSe", "space_group": "P6_3mc", "property": "electronic permittivity and Born charges", "method": {"name": "HSE06 perturbation theory, with the ions held, on the structure from r²SCAN", "program": "dft", "known_error": "In our tests of HSE06 on 19 crystals without moments, the electronic permittivity was typically 2% from the measured one, and at worst 35% too low."}, "notes": ["The indices and the reflectance, at normal incidence, hold well below the gap and above the vibrations, and the polarisability is by Clausius and Mossotti's relation. A single permittivity is a mean over directions, and the single index and the reflectance follow from the mean electronic permittivity. The principal indices are listed lowest first, and the birefringence is their spread.", "Tensors have x along a and y in the plane of a and b, and a Born tensor is that of the atom at its site's listed position, with a row for each direction of the field. An element's sites are numbered in the structure's order.", "The structure's stability wasn't tested in HSE06.", "The remaining notes are on the crystal's structure and ground state.", "A crystal with this formula and space group has been made, but this one began from another, predicted structure, and needn't have the same arrangement of atoms.", "The gap in r²SCAN is typically 20 to 30% too narrow, by our tests."], "values": {"electronic_permittivity": 6.0, "refractive_index": 2.45, "principal_refractive_indices": [2.446, 2.446, 2.457], "birefringence": 0.011, "reflectance_below_the_gap": 0.177, "electronic_polarisability_Å3_per_formula_unit": 6.79, "electronic_permittivity_tensor": [[5.98, 0, 0], [0, 5.98, 0], [0, 0, 6.04]], "born_charges_e": [{"site": "Zn1", "mean": 2.04, "tensor": [[2.01, 0, 0], [0, 2.01, 0], [0, 0, 2.09]]}, {"site": "Zn2", "mean": 2.04, "tensor": [[2.03, 0, 0], [0, 2.03, 0], [0, 0, 2.07]]}, {"site": "Se1", "mean": -2.04, "tensor": [[-2.02, 0, 0], [0, -2.02, 0], [0, 0, -2.07]]}, {"site": "Se2", "mean": -2.04, "tensor": [[-2.02, 0, 0], [0, -2.02, 0], [0, 0, -2.08]]}]}, "measured": ["Measured on ZnSe (phase not stated): electronic permittivity 5.9 (optical dielectric constant).", "Measured on ZnSe (F-43m): electronic permittivity 5.7.", "Measured on ZnSe (cubic, F-43m): electronic permittivity 5.9.", "Measured on ZnSe (F-43m): refractive index 2.4 (infrared).", "Measured on ZnSe (F-43m): refractive index 2.44 (in the infrared)."], "structure": {"cell": {"a": 4.004, "c": 13.112}, "sites": [["Zn", "2a", 0, 0, 0], ["Zn", "2b", "1/3", "2/3", 0.2498], ["Se", "2a", 0, 0, 0.187], ["Se", "2b", "1/3", "2/3", 0.4374]], "relaxed_in": "r²SCAN", "starting_structure": "a calculated one from the Alexandria database"}, "ground_state": {"method": "r²SCAN", "program": "dft", "energy_above_hull_meV_per_atom": 0, "magnetic_order": "none"}, "run_times": {"this_property": ["HSE06 single point (8 atoms, 50 k-points): 25 s on 16 vCPUs (Intel Xeon).", "HSE06 DFPT permittivity and Born charges with their ground state (8 atoms, 50 k-points, 400-point k-mesh for the field's response in a reduced basis, 576-point k-mesh for the sum of the electric susceptibility, 32-point k-mesh for the exact exchange in that response): 12 min on 32 vCPUs (Intel Xeon).", "Together these used 6.7 vCPU-hours."]}}